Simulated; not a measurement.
{"formula": "Zn3Se2S", "space_group": "Cc", "property": "band gap", "method": {"name": "HSE06, without phonons or spin–orbit coupling, but for the values that name the coupling", "program": "dft", "known_error": "In our tests on 150 semiconductors to which it gave 1 to 4 eV, HSE06 missed the measured gap by 0.3 eV on average, and was up to about 1 eV too narrow in ionic ones."}, "notes": ["In our tests on 16 gaps under 4 eV, HSE06 with the coupling was 0.2 eV narrower than measured on average, and it can be 1 eV narrower in an ionic crystal."], "values": {"band_gap_eV": 2.68, "gap_type": "direct", "valence_top_at": "Γ", "conduction_bottom_at": "Γ", "least_direct_gap_eV": 2.68, "band_gap_with_spin_orbit_eV": 2.59}, "structure": {"cell": {"a": 6.825, "b": 11.822, "c": 6.822, "beta": 109.44}, "sites": [["Zn", "4a", 0, 0.0775, 0], ["Zn", "4a", 0.0034, 0.2432, 0.513], ["Zn", "4a", 0.0186, 0.4165, 0.0135], ["Se", "4a", 0.3817, 0.084, 0.1335], ["Se", "4a", 0.3826, 0.2521, 0.6334], ["S", "4a", 0.3824, 0.4187, 0.1342]], "relaxed_in": "r²SCAN", "starting_structure": "a calculated one from the Alexandria database"}, "ground_state": {"method": "r²SCAN", "program": "dft", "energy_above_hull_meV_per_atom": 5, "band_gap_eV": 2.1, "magnetic_order": "none"}, "notes_on_the_results": {"notes": ["The gap with spin–orbit coupling is HSE06's, less the 0.09 eV that the coupling takes from the gap in r²SCAN on this structure."]}, "run_times": {"this_property": ["HSE06 single point with band energies (12 atoms, 36 k-points, bands at 1 k-point): 51 s on 16 vCPUs (AMD EPYC).", "r²SCAN+SOC single point with band energies (12 atoms, 36 k-points, with a search for the band edges): 7.0 min on 16 vCPUs (Intel Xeon).", "Together these used 2.1 vCPU-hours.", "Of these, the runs added for a study of the band edges with spin–orbit coupling used 1.9 vCPU-hours."]}}